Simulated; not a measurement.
{"formula": "K2MgO2", "space_group": "Ibam", "property": "orbital make-up of the electronic states", "method": {"name": "r²SCAN, with Löwdin's projections of the states", "program": "our DFT code", "known_error": "In our tests on 61 crystals, our DFT code and VASP agreed within 0.05 eV on a centre and 1 point on a share nine times in ten, but another choice of orbitals often changes a share by 10 to 60% of itself, and typically moves a centre by 0.1 eV, or by 0.3 for an early metal's d and 0.7 for a metal's p."}, "notes": ["Our DFT code projects the states on free atoms' orbitals, made orthogonal by Löwdin's method, and our own script averages over energy, so counts and shares are approximate.", "A shell's centre is the mean energy of the middle 80% of its filled states, over all its element's atoms, and its marks are the means around their 10% and 90% points. Its count includes its share of the bonds, so a formally empty shell has one too.", "What a shell has below the lowest energy that is counted, as in the 2s bands of N, O and F, is left out, so its count can be short.", "Energies are from the valence-band top, and states are counted down to −12 eV, or −17 for K 3p. A shell may have gaps between its marks, so its centre is a mean and needn't be a level. Weight in a distant band can pull a mark far out, and the centre too.", "The shares of the highest filled and the lowest empty state are means over any states that are degenerate with them. Those within 0.3 eV can differ, since a flatter band nearby can outweigh that state.", "The remaining notes are on the crystal's structure and ground state.", "The gap in r²SCAN is typically 20 to 30% too narrow, by our tests."], "caution": "Some of these results are doubtful; see the notes after them.", "values": {"filled_shells": {"K 3p": {"electrons_per_atom": 6.0, "centre_eV": -13.04, "lower_mark_eV": -13.6, "upper_mark_eV": -12.7}, "O 2p": {"electrons_per_atom": 5.5, "centre_eV": -0.99, "lower_mark_eV": -2.1, "upper_mark_eV": -0.4}}, "shares_within_0.3_eV_of_the_valence_band_top_percent": {"O 2p": 96, "the rest": 4}, "shares_within_0.3_eV_of_the_conduction_band_bottom_percent": {"O 2p": 3, "the rest": 97}, "shares_of_the_highest_filled_state_percent": {"O 2p": 97, "the rest": 3}, "shares_of_the_lowest_empty_state_percent": {"the rest": 100}}, "structure": {"cell": {"a": 5.972, "b": 10.416, "c": 5.413}, "sites": [["K", "8j", 0.1266, 0.3454, 0], ["Mg", "4a", 0, 0, 0.25], ["O", "8j", 0.1807, 0.0946, 0]], "relaxed_in": "r²SCAN", "starting_structure": "a calculated one from the Materials Project"}, "ground_state": {"method": "r²SCAN", "program": "our DFT code", "energy_above_hull_meV_per_atom": 11, "magnetic_order": "none"}, "notes_on_the_results": {"notes": ["The highest energy at which K 3p holds most of the states is −12.68 eV, and the next band begins 10.30 eV above that.", "The rest of the states lies in shells that aren't named, such as most elements' outer s, or in no orbital, as between the atoms. At the conduction-band bottom it is so large that the named shells are a poor description. Most metals' empty p shells aren't projected on, so their neighbours' counts and shares take in part of that weight.", "The remaining notes are on the crystal's structure and ground state.", "The crystal's relaxation began in space group Pbcn with 20 atoms in the primitive cell, and ended within 0.03 Å of the higher symmetry of space group Ibam."]}, "run_times": {"this_property": ["Our DFT code, r²SCAN single point with density of states (10 atoms, 5×5×5 k-mesh, 12×12×12 k-mesh for the density of states): 17 s on 16 vCPUs (Intel Xeon)."]}}